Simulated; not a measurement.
{"step": "SiF(CH3)2* → SiFCH3* + CH3*", "face": "Pt(111)", "about": "Part of a network of reactions for the thermal atomic layer deposition of Pt on itself. The slab was cut from the crystal at rev-vdW-DF2's lattice (a = 3.954 Å), and is 6.8 Å thick, with its lowest 50% of atoms held. In rev-vdW-DF2's tests of this slab with Cl, CO and an adatom, a finer k-mesh than the energies' moved an energy of adsorption by up to 0.02 eV (1.5%), a wider cell (where the site was the same) by 0.03 eV (1.7%), and more held layers by 0.04 eV (2.7%), where the percentages are of those energies' mean size.", "method": "Plane-wave PAW DFT in our DFT code. rev-vdW-DF2 made the structures and vibrations, from starts that learned potentials proposed, and r²SCAN+rVV10, optB88-vdW and RPBE are single points on those structures. optB88-vdW is close kin to rev-vdW-DF2, so their agreement shows little, and RPBE has no dispersion, so it binds large fragments too weakly. A star marks what is adsorbed. Each fragment is alone in its cell on a clean face, where a film that grows is crowded and rough. Energies are electronic, with no zero-point energy unless they say so. The slab is Pt76, with its lowest 38 atoms held, in a cell of 1.29 nm² by 25 Å, with a dipole correction. Its k-mesh is 2×2 shifted for structures and 3×3 shifted for energies, which are extrapolated from a Gaussian smearing of 0.2 eV. Each energy had a search for lower electronic states. rev-vdW-DF2's also tested for a magnet, and the other methods have spin only where it found one. Wavenumbers are with the slab held still, so by the reduced mass the stretch of a bond to one of its atoms is too low, by up to about half where that atom is much the lighter. Reactants and products are each at their lowest found, and apart, from runs that aren't among those timed here. Atoms count as bonded within 1.22 times the sum of their covalent radii plus 0.1 Å, and hollows of different stacking aren't told apart.", "search": "The learned potential PET-MAD began 18 scans and 40 guesses with the bonds half made, and refined the lowest, which it also tried at 24 other places. Another learned potential climbed from 32 copies of the lowest tops. DFT tried 1 of the lowest paths, and a lower one may exist. Moves between sites and conformers are taken to be faster than the step. One calculator jumped between all these structures, which is the likely cause of any warning on its trajectory's energy.", "known_errors": ["Against 15 barriers of small molecules on Ru, Rh, Ir and NiAl, derived from measurements (three are those of functionals that match molecular beams, one of them RPBE), the mean absolute error was 0.41 eV (46% of the mean size) in rev-vdW-DF2, 0.50 (55%) in r²SCAN+rVV10, 0.35 (39%) in optB88-vdW and 0.16 (18%) in RPBE. On average rev-vdW-DF2 put the 7 from the gas 0.56 eV (77%) too low, the 5 splittings on the surface 0.29 eV (31%) too low and the 3 recombinations 0.28 eV (22%) too high. In rev-vdW-DF2, 29 differences between them of over 0.2 eV (0.87 on average) were 58% off, and 86% had the right sign. So rev-vdW-DF2 missed our pass mark (0.2 eV and 25%, with differences under 50% off and 85% right in sign). RPBE met it. Trends between faces are barely tested. No measured case had a halogen, a precursor or a large ligand, or was on Mo or a silicide.", "A random 162 steps were searched again on PET-MAD alone, about three times as hard and from another seed. In rev-vdW-DF2 its top was over 0.1 eV lower (about 14% of a typical barrier) in 24, and that much higher in 11. Only 10 of the lower ones were converged saddles that lead to the products, and those were at most 0.5 eV lower.", "As a test of the program alone, VASP made r²SCAN+rVV10 single points on the same structures for 1099 steps of smaller fragments without spin. Its barriers differed from our DFT code's by a mean 0.004 eV (0.6% of their mean size), and by at most 0.03."], "outcome": "The top is a saddle that was converged on DFT's forces, with a negative curvature along its mode. DFT relaxations from its two sides gave the structures before and after it. Those could stop at 0.05 eV/Å, so either may be a shelf and no true minimum.", "top_above_the_reactants_eV": {"rev-vdW-DF2": 0.42, "r²SCAN+rVV10": 0.35, "optB88-vdW": 0.53, "RPBE": 0.6, "range": "0.25 eV, 53% of their mean size (0.18 eV without RPBE)"}, "reaction_energy_eV": {"rev-vdW-DF2": -0.55, "r²SCAN+rVV10": -0.66, "optB88-vdW": -0.47, "RPBE": -0.43, "range": "0.23 eV, 44% of their mean size (0.19 eV without RPBE)", "signs": "agree"}, "rates": {"about": "By transition-state theory, at kT/h over the highest in free energy of the top and the two sides, with no tunnelling, diffusion or count of equivalent paths. Where two fragments meet, a constant is per site, and is to be multiplied by both coverages. The adsorbate's atoms vibrate harmonically on a rigid slab, with imaginary modes and those under 50 cm⁻¹ raised to that, which understates the entropy of what is loosely bound.", "°C": [200, 300, 400], "forward": {"rev-vdW-DF2_zero_point_change_to_the_top_eV": -0.03, "rev-vdW-DF2_prefactor_over_the_top_at_300_°C_per_s": "1.2e+12", "log10_rate_constant_per_s": {"rev-vdW-DF2": [7.9, 8.6, 9.1], "r²SCAN+rVV10": [8.6, 9.2, 9.7], "optB88-vdW": [6.7, 7.6, 8.3], "RPBE": [5.9, 7.0, 7.8], "range": [2.7, 2.2, 1.9], "range_without_RPBE": [1.9, 1.6, 1.4]}}, "backward": {"rev-vdW-DF2_zero_point_change_to_the_top_eV": -0.01, "rev-vdW-DF2_prefactor_over_the_top_at_300_°C_per_s": "4.9e+11", "log10_rate_constant_per_s": {"rev-vdW-DF2": [1.5, 3.3, 4.5], "r²SCAN+rVV10": [1.1, 3.0, 4.3], "optB88-vdW": [1.2, 3.0, 4.3], "RPBE": [0.9, 2.7, 4.1], "range": [0.6, 0.6, 0.4], "range_without_RPBE": [0.4, 0.3, 0.2]}}}, "in_rev-vdW-DF2": {"apart": {"SiF(CH3)2*": "Si to 1 Pt", "CH3*": "C to 1 Pt", "SiFCH3*": "Si to 2 Pt"}, "along_the_path": {"before": {"eV_against_the_top_on_the_structures_mesh": -0.41, "parting_Si5–C6_Å": 1.87, "bonded": "Si to 1 Pt"}, "top": {"eV_against_the_top_on_the_structures_mesh": 0.0, "parting_Si5–C6_Å": 2.01, "bonded": "Si to 2 Pt; C to 1 Pt"}, "after": {"eV_against_the_top_on_the_structures_mesh": -0.36, "parting_Si5–C6_Å": 2.75, "bonded": "Si to 2 Pt; C to 1 Pt"}}, "at_the_top": {"bonds_to_the_slab_Å": {"Si5–Pt(s)": [2.35, 2.56], "C6–Pt(s)": [2.41]}, "own_bonds_Å": {"C1–Si5": 1.87, "Si5–C6": 2.01, "Si5–F10": 1.63}, "bader_charge_e": 0.66, "bader_charges_e": {"C1": -0.71, "Si5": 2.57, "C6": -0.64, "F10": -0.86}, "work_function_eV": {"clean": 5.95, "with_it": 5.42}, "d_band_centre_of_the_bonded_atoms_when_clean_eV": -2.18, "largest_move_of_a_slab_atom_Å": 0.18, "wavenumbers_cm-1": "88i 42 75 128 157 180 182 188 234 262 342 442 615 673 730 751 794 813 1184 1224 1349 1370 1385 1398 2852 2929 2932 3012 3028 3053", "structure_Å": "C1 0.00 0.00 3.26; H2 -1.04 0.17 2.93; H3 0.12 0.37 4.29; H4 0.20 -1.08 3.24; Si5 1.20 0.88 2.13; C6 0.78 2.79 2.57; H7 1.50 2.76 3.40; H8 0.97 3.80 2.14; H9 -0.26 2.77 2.92; F10 2.66 0.75 2.84; Pt(s) 0.98 2.53 0.18; Pt(s) 1.31 -0.29 0.09"}}, "run_times": ["a search for a fragment's poses with the learned potential PET-MAD (86 atoms): 792 s on 16 vCPUs (Intel Xeon).", "a search for a step's saddles with the learned potential PET-MAD (86 atoms): 773 s on 16 vCPUs (AMD EPYC).", "rev-vdW-DF2 search for a saddle and its ends in our DFT code, with the learned potential PET-MAD choosing the steps (86 atoms): 2,056 s on 16 vCPUs (Intel Xeon).", "rev-vdW-DF2 relaxation of a slab in our DFT code (76 atoms): 85 s on 16 vCPUs (Intel Xeon).", "rev-vdW-DF2 single point on a slab in our DFT code, with a search for lower electronic states, 3 runs (76 to 86 atoms): 26 to 2,643 s each on 16 vCPUs (AMD EPYC, Intel Xeon).", "r²SCAN+rVV10 single point on a slab in our DFT code, with a search for lower electronic states, 2 runs (76 to 86 atoms): 201 to 354 s each on 16 vCPUs (AMD EPYC, Intel Xeon).", "optB88-vdW single point on a slab in our DFT code, with a search for lower electronic states, 2 runs (76 to 86 atoms): 106 to 120 s each on 16 vCPUs (AMD EPYC, Intel Xeon).", "RPBE single point on a slab in our DFT code, with a search for lower electronic states, 2 runs (76 to 86 atoms): 88 to 266 s each on 16 vCPUs (Intel Xeon).", "searches for saddles and their ends with a learned potential, and not DFT (86 atoms): 16 s on one shared H100.", "rev-vdW-DF2 force constants of an adsorbate by finite differences in our DFT code, 2 runs (86 atoms): 598 to 826 s each on 16 vCPUs (AMD EPYC, Intel Xeon)."]}